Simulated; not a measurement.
{"formula": "Fe3O2(BO3)", "space_group": "Pnma", "property": "band gap", "method": {"name": "HSE06, without phonons or spin–orbit coupling", "program": "dft", "known_error": "In our tests on 44 magnetic insulators of 3d metals, HSE06 missed the measured gap, mostly an edge of absorption, by 0.7 eV on average, and was usually too wide."}, "notes": ["Whether the gap is direct is judged in the zone of the magnetic cell, which is twice as large as the crystal's primitive cell and folds its bands.", "HSE06 can hold up moments and open a false gap in a compound that is really a metal, as many with one d electron or a mixed valence are.", "The remaining notes are on the crystal's structure and ground state.", "r²SCAN+U can choose the wrong magnetic order, or give one to a crystal that really has none."], "caution": "The crystal's structure or ground state is in some doubt; see the notes after the results.", "structure": {"cell": {"a": 12.278, "b": 6.187, "c": 9.483}, "sites": [["Fe", "4a", 0, 0, 0], ["Fe", "4c", 0.0027, 0.25, 0.4877], ["Fe", "4c", 0.1097, 0.25, 0.2502], ["Fe", "4c", 0.3854, 0.25, 0.7397], ["Fe", "8d", 0.2266, 0.5035, 0.4997], ["B", "4c", 0.1371, 0.25, 0.7636], ["B", "4c", 0.3602, 0.25, 0.2702], ["O", "4c", 0.0417, 0.25, 0.8402], ["O", "4c", 0.137, 0.25, 0.6188], ["O", "4c", 0.2349, 0.25, 0.8357], ["O", "4c", 0.2627, 0.25, 0.3422], ["O", "4c", 0.3612, 0.25, 0.1252], ["O", "4c", 0.457, 0.25, 0.3437], ["O", "8d", 0.0789, 0.5103, 0.3884], ["O", "8d", 0.1406, -0.0025, 0.1122]], "relaxed_in": "r²SCAN+U (U = 2.5 eV on Fe)", "starting_structure": "a calculated one from the Materials Project"}, "values": {"band_gap_eV": 1.06, "gap_type": "direct", "least_direct_gap_eV": 1.06, "sizes_of_the_largest_moments_within_atomic_spheres_μB": {"Fe": 4.01, "O": 0.1}}, "measured": ["Measured: ordered moment 3.9 μB (low-temperature charge-ordered ludwigite, doubled c, for Fe, 10 K, neutron powder diffraction).", "Measured: ordered moment 4 μB (low-temperature charge-ordered ludwigite, doubled c, for Fe, 10 K, neutron powder diffraction)."], "ground_state": {"method": "r²SCAN+U", "program": "dft", "energy_above_hull_meV_per_atom": 0, "band_gap_eV": 0.43, "magnetic_order": "antiferromagnetic"}, "notes_on_the_results": {"notes": ["The remaining notes are on the crystal's structure and ground state.", "The lowest calculated mixture of competing phases rests on the fitted energy of Fe, with which that metal's compounds are usually off by 0.1 eV for each of its atoms, and seldom by over 0.3. Alloys and other metal-rich compounds of Fe are left out in r²SCAN+U, and one of them might lower the mixture.", "In rougher runs, whose k-points may differ, another magnetic order lies only 1.0 meV per Fe above the one that is given, and has a gap in r²SCAN+U that is about 0.4 eV wider."]}, "run_times": {"this_property": ["HSE06 single point (144 atoms, 4 k-points, spin-polarised): 6.0 min on 32 vCPUs (AMD EPYC)."]}}